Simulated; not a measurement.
{"fragment": "C", "formula": "C", "covered_by": "Si*, 18 in the cell, or 14.5 a nm²", "face": "tetragonal WSi₂(112)", "about": "Part of a network of reactions for the thermal atomic layer deposition of WSi2 on itself. The slab was cut from the crystal at rev-vdW-DF2's lattice (a = 3.226, c = 7.858 Å), and is 8.4 Å thick, with its lowest 57% of atoms held and Si outermost. In rev-vdW-DF2 it had the lowest surface energy of 19 endings of 9 low-index faces that aren't polar, each in its smallest cell, at chemical potentials midway between those of the film's equilibria with its two neighbouring solids. In rev-vdW-DF2's tests of this slab with Cl, CO and an adatom, a finer k-mesh than the energies' moved an energy of adsorption by up to 0.005 eV (0.3%), a wider cell (where the site was the same) by 0.04 eV (2.4%), and more held layers by 0.09 eV (5.5%), where the percentages are of those energies' mean size. Its outer atoms shift off their symmetric places, in patterns that lie within 0.02 eV a cell of one another. The film is taken to be this form of the crystal, though it may grow in another, or be amorphous.", "method": "Plane-wave PAW DFT in our DFT code. rev-vdW-DF2 made the structures and vibrations, from starts that learned potentials proposed, and r²SCAN+rVV10, optB88-vdW and RPBE are single points on those structures. optB88-vdW is close kin to rev-vdW-DF2, so their agreement shows little. RPBE has no dispersion, so it binds large fragments too weakly, to the slab and to each other. A star marks what is adsorbed. Energies are electronic, with no zero-point energy unless they say so. PET-MAD ran with D3 dispersion. The slab is W24Si60, with its lowest 48 atoms held, in a cell of 1.24 nm² by 25 Å, with a dipole correction. Its k-mesh is 2×2 shifted for structures and 3×3 for energies, which are extrapolated from a Gaussian smearing of 0.2 eV. Each energy had a search for lower electronic states. rev-vdW-DF2's also tested for a magnet, and the other methods have spin only where it found one. In a bond or a structure the slab's atoms are marked (s) and the layer's (l), and z is from the slab's highest atom under the layer alone. Atoms count as bonded within 1.22 times the sum of their covalent radii plus 0.1 Å, and hollows of different stacking aren't told apart. Wavenumbers are with the slab held still, so by the reduced mass the stretch of a bond to one of its atoms is too low, by up to about half where that atom is much the lighter. The layer is held still too, so the stretch of a heavy atom's bond to one of its light atoms can be several times too low. The layer serves as the surface. Its atoms stay near their places in the lowest arrangement found in which all touch the slab, and none of the slab's moves by over about 1.8 Å. Each energy is taken against that layer alone. Whatever the equation names is added to the whole layer. Whether such a layer would form, or last at a process's temperature, isn't tested here.", "the_layer_alone_in_rev-vdW-DF2": {"copies_by_their_bonds": {"Si to 1 Si": 7, "Si to 2 Si and 1 W": 6, "Si to 2 Si": 2, "Si to 1 Si and 1 W": 1, "Si to 3 Si and 1 W": 1, "Si to 3 Si": 1}, "contacts_of_bonding_length_between_copies": {"Si–Si": 27}, "it_rebuilds_the_face": "It moves atoms of the slab by up to about 1.4 Å."}, "known_errors": ["Against 9 binding energies of H, O and small molecules on Ru, Rh and Ir, derived from measurements, the mean absolute error was 0.33 eV (29% of the mean size) in rev-vdW-DF2, 0.49 (43%) in r²SCAN+rVV10, 0.33 (29%) in optB88-vdW and 0.29 (25%) in RPBE. In rev-vdW-DF2, all of them were too strong. RPBE's error is mostly that of NH₃ and two alkanes, which it binds too weakly or not at all. In rev-vdW-DF2, 7 differences between them of over 0.2 eV (0.61 on average) were 25% off, and 100% had the right sign. So rev-vdW-DF2 missed our pass mark (0.2 eV and 25%, with differences under 50% off and 85% right in sign). Trends between faces are barely tested. No measured case had a halogen, a precursor or a large ligand, or was on Mo or a compound.", "That check is of clean faces. Among spectators only two values were checked, water's binding among O on Ru and CO's barrier to burning among O on Rh (with 0.44 of a layer, against the measured 0.5), and the mean absolute error was 0.18 eV (20% of the mean size) in rev-vdW-DF2, 0.33 (37%) in r²SCAN+rVV10, 0.18 (21%) in optB88-vdW and 0.27 (30%) in RPBE. These are too few for a pass.", "A lower arrangement may exist. A fragment that is no step's reactant has seldom had such a start.", "Of 161 random states and tops on covered faces, a search twice as long from another seed found one lower by over 0.1 eV for 29 (18%), by 1.12 eV at most, and only a higher one for 25. It found one for 1 of the 2 that had none.", "In 14 random cases with no spin in the narrower cells, VASP's r²SCAN+rVV10 gave the saddles' heights over their two ends within 0.008 eV of this program's on average (1.0% of their mean size), and 0.04 eV at worst."], "search": "The learned potential PET-MAD relaxed 32 starts. Another learned potential relaxed the lowest again, with more starts. DFT relaxed 5 of the proposed structures.", "reaction": "CH4(g) → C* + 2 H2(g)", "its_energy_eV": {"covered": {"rev-vdW-DF2": 0.93, "r²SCAN+rVV10": 0.86, "optB88-vdW": 0.78, "RPBE": 1.29, "range": "0.51 eV, 53% of their mean size (0.15 eV without RPBE)", "signs": "agree"}, "clean": {"rev-vdW-DF2": 2.14, "r²SCAN+rVV10": 2.36, "optB88-vdW": 2.09, "RPBE": 2.46}}, "rise_from_the_clean_face_eV": {"rev-vdW-DF2": -1.21, "r²SCAN+rVV10": -1.5, "optB88-vdW": -1.31, "RPBE": -1.17, "range": "0.33 eV, 25% of their mean size (0.29 eV without RPBE)", "signs": "agree"}, "in_rev-vdW-DF2": {"bonded": "C to 3 Si", "bonded_on_the_clean_face": "C to 2 Si and 1 W", "bonds_to_the_slab_Å": {"C1–Si(l)": [1.8, 1.8, 1.82]}, "bader_charge_e": -2.48, "work_function_eV": {"the_layer_alone": 4.77, "with_it": 4.63}, "wavenumbers_cm-1": "272 770 813", "structure_Å": "C1 0.00 0.00 1.92; Si(l) 1.71 -0.56 1.82; Si(l) -0.59 1.67 1.47; Si(l) -1.26 -1.27 2.09"}, "doubts": ["Some of these results are doubtful; see the notes after them."], "notes_on_the_results": {"doubts": ["C* on the clean face moves distant atoms of the slab by up to 0.41 Å, so its energy may include a change of the face itself."]}, "run_times": ["a search for a fragment's layers with the learned potential PET-MAD (113 atoms): 3,032 s on 16 vCPUs (AMD EPYC).", "anneals by molecular dynamics, and relaxations with a learned potential, and not DFT (102 atoms): 103 s on one shared H100.", "relaxations with a learned potential, and not DFT, 2 runs (102 to 103 atoms): 2 to 7 s each on one shared H100.", "rev-vdW-DF2 relaxation of a slab in our DFT code, 10 runs (102 to 103 atoms): 54 to 174 s each on 16 vCPUs (AMD EPYC, Intel Xeon).", "rev-vdW-DF2 single point on a slab in our DFT code, with a search for lower electronic states, 4 runs (102 to 103 atoms): 84 to 315 s each on 16 vCPUs (AMD EPYC, Intel Xeon).", "a search for a fragment's poses with the learned potential PET-MAD (103 atoms): 175 s on 16 vCPUs (AMD EPYC).", "r²SCAN+rVV10 single point on a slab in our DFT code, with a search for lower electronic states, 2 runs (102 to 103 atoms): 140 to 305 s each on 16 vCPUs (AMD EPYC, Intel Xeon).", "optB88-vdW single point on a slab in our DFT code, with a search for lower electronic states, 2 runs (102 to 103 atoms): 56 to 58 s each on 16 vCPUs (AMD EPYC, Intel Xeon).", "RPBE single point on a slab in our DFT code, with a search for lower electronic states, 2 runs (102 to 103 atoms): 34 to 35 s each on 16 vCPUs (AMD EPYC).", "rev-vdW-DF2 force constants of an adsorbate by finite differences in our DFT code (103 atoms): 160 s on 16 vCPUs (Intel Xeon)."]}